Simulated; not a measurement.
{"formula": "Bi2Sn2O7", "space_group": "Cc", "property": "elastic stiffness", "method": {"name": "r²SCAN, from the stresses under strains of about 1% with the atoms relaxed, at 0 K", "program": "dft", "known_error": "In our tests of r²SCAN on semiconductors and insulators without moments, the bulk modulus was typically 6% from the measured one (167 crystals), and the shear modulus 4%, mostly too high (57)."}, "notes": ["The constants are the independent ones, in Voigt's notation, with x along a and y in the plane of a and b.", "The first three moduli are a polycrystal's, as Hill's means of Reuss's and Voigt's bounds, and they give the sound speeds and the Debye temperature. The hydrostatic bulk modulus is a single crystal's, in the limit of zero pressure. The minimum conductivity is Cahill's estimate of what vibrations alone would carry in the same solid fully disordered, at high temperature, and isn't the crystal's.", "An elastically stable crystal can still have unstable vibrations.", "The values leave out spin–orbit coupling.", "The remaining notes are on the crystal's structure and ground state.", "With spin–orbit coupling a gap in r²SCAN is usually too narrow, so it needn't be nearer the real one than the gap without."], "caution": "The crystal's structure or ground state is in some doubt; see the notes after the results.", "structure": {"cell": {"a": 13.201, "b": 7.563, "c": 13.179, "beta": 110.02}, "sites": [["Bi", "4a", 0, 0.0159, 0], ["Bi", "4a", 0.0426, 0.4739, 0.5024], ["Bi", "4a", 0.0578, 0.2458, 0.7663], ["Bi", "4a", 0.2814, 0.2075, 0.0367], ["Sn", "4a", 0.0277, 0.2474, 0.2673], ["Sn", "4a", 0.2762, 0.4955, 0.264], ["Sn", "4a", 0.2803, 0.251, 0.5205], ["Sn", "4a", 0.2811, -0.0007, 0.774], ["O", "4a", 0.1068, 0.2453, 0.9463], ["O", "4a", 0.1136, 0.4563, 0.2354], ["O", "4a", 0.1172, 0.2617, 0.432], ["O", "4a", 0.1174, 0.0389, 0.2416], ["O", "4a", 0.234, 0.2527, 0.7969], ["O", "4a", 0.2337, 0.4495, 0.6019], ["O", "4a", 0.2518, 0.045, 0.61], ["O", "4a", 0.3063, 0.2464, 0.223], ["O", "4a", 0.313, 0.0405, 0.4368], ["O", "4a", 0.323, 0.4377, 0.4277], ["O", "4a", 0.4397, 0.4476, 0.8131], ["O", "4a", 0.4408, 0.2738, 0.6073], ["O", "4a", 0.4425, 0.0571, 0.8162], ["O", "4a", 0.4777, 0.2552, 0.0673]], "relaxed_in": "r²SCAN", "starting_structure": "a calculated one from the Open Quantum Materials Database"}, "values": {"bulk_modulus_GPa": 117, "shear_modulus_GPa": 61.0, "young_modulus_GPa": 156, "poisson_ratio": 0.28, "elastically_stable": true, "elastic_constants_GPa": {"C11": 179, "C12": 78.8, "C13": 71.3, "C22": 212, "C23": 78.5, "C33": 216, "C44": 66.6, "C55": 55.6, "C66": 61.0, "C15": 19.8, "C25": -0.7, "C35": 1.4, "C46": -4.1}, "density_g_per_cm3": 8.25, "hydrostatic_bulk_modulus_GPa": 116, "bulk_modulus_bounds_GPa": [116, 118], "shear_modulus_bounds_GPa": [60.1, 61.9], "universal_anisotropy_index": 0.17, "bulk_over_shear_modulus": 1.92, "young_moduli_along_x_y_z_GPa": [134, 165, 175], "linear_compressibilities_along_x_y_z_per_TPa": [3.65, 2.4, 2.56], "longitudinal_sound_speed_km_per_s": 4.91, "transverse_sound_speed_km_per_s": 2.72, "mean_sound_speed_km_per_s": 3.03, "debye_temperature_K": 374, "minimum_lattice_thermal_conductivity_W_per_m_K": 0.99}, "ground_state": {"method": "r²SCAN", "program": "dft", "energy_above_hull_meV_per_atom": 0, "magnetic_order": "none"}, "notes_on_the_results": {"notes": ["The remaining notes are on the crystal's structure and ground state.", "Learned potentials relaxed some other structures of this formula and put them higher, and DFT didn't calculate them, so one may still be lower.", "The ground state's band edges weren't searched for again with spin–orbit coupling, so its gap with that may be too wide.", "Without spin–orbit coupling, a wide gap in r²SCAN of an oxide of Bi is typically within about 10% of the measured edge of absorption."]}, "run_times": {"this_property": ["r²SCAN relaxation in a fixed cell for the elastic constants, 9 runs (44 atoms, 32 k-points): from 37 s (3 steps) to 1.8 min (7 steps) on 16 vCPUs (AMD EPYC), summing to 12 min."]}}